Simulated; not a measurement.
{"formula": "Ta5WAs2", "space_group": "Immm", "property": "plasma frequency and Fermi velocity", "method": {"name": "r²SCAN", "program": "The DFT code and BoltzTraP2 26.3.1", "known_error": "In our tests on 28 metals, its plasma frequencies missed the measured ones by 13% in the median and were mostly too high, most of all in the magnets Fe and FeSn, at 1.7 and 2.6 times the measured."}, "notes": ["BoltzTraP2 interpolated the bands from 639 irreducible k-points. The sums over the Fermi surface are at 300 K, without spin–orbit coupling. The plasma frequency is Drude's, unscreened. All electrons are taken to have one mean free path λ, which isn't calculated. Correlations that make electrons heavier are left out."], "structure": {"cell": {"a": 3.315, "b": 6.607, "c": 12.9}, "sites": [["Ta", "2a", 0, 0, 0], ["Ta", "8l", 0, 0.2369, 0.376], ["W", "2d", 0.5, 0, 0.5], ["As", "4i", 0, 0, 0.212]], "relaxed_in": "r²SCAN", "starting_structure": "a calculated one from the Alexandria database"}, "values": {"plasma_frequency_eV": 3.75, "rms_fermi_velocity_1e5_m_per_s": 3.84, "resistivity_times_mean_free_path_1e-16_ohm_m2": 14.0, "lowest_plasma_frequency_eV": 2.74, "highest_plasma_frequency_eV": 4.19, "resistivity_times_mean_free_path_along_best_axis_1e-16_ohm_m2": 11.3, "resistivity_times_mean_free_path_along_worst_axis_1e-16_ohm_m2": 24.9}, "ground_state": {"method": "r²SCAN", "program": "dft", "energy_above_hull_meV_per_atom": 99, "magnetic_order": "none"}, "notes_on_the_results": {"notes": ["The plasma frequency is 4.19 eV along b, 4.12 along a and 2.74 along c, with a root mean square of 3.75. On their own k-mesh, these sums have 0.64 states per eV and atom at the Fermi level.", "The resistivity times λ is 11.3 × 10⁻¹⁶ Ω m² along b, 11.8 along a and 24.9 along c, with a harmonic mean of 14.0."]}, "run_times": {"this_property": ["r²SCAN single point with band energies (8 atoms, 288 k-points, bands at 100 k-points): 24 s on 4 vCPUs (Intel Xeon).", "r²SCAN single point with band energies, 4 runs (8 atoms, 288 k-points): from 9 s (bands at 639 k-points) to 16 s (bands at 249 k-points) on 16 vCPUs, summing to 52 s.", "BoltzTraP2, band interpolation and Boltzmann transport, 3 runs (8 atoms, 7 bands): from 3 s (100 irreducible k-points) to 5 s (639 irreducible k-points) on 4 vCPUs (Intel Xeon), summing to 12 s.", "Together these used 16 vCPU-minutes."]}}